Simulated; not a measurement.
{"formula": "Ti3PdC2", "space_group": "P6_3/mmc", "property": "optical response and colour of a metal", "method": {"name": "r²SCAN", "program": "dft", "known_error": "In our tests on 21 metals, its reflectance near 633 nm missed the measured one by 4 percentage points in the median, but by 19 to 28 in copper, TiN and AuAl₂, and in an earlier test by 38 in VN."}, "notes": ["The spectrum is that of independent particles, without local fields or spin–orbit coupling. The free electrons' damping isn't calculated, but taken as 0.1 eV. The transitions between bands are smeared by 0.1 eV, and their lifetimes, which would smooth peaks and dips, are left out.", "A reflectance is a flat surface's at normal incidence, and the colour is that of its mirror reflection in daylight. They and ε are means over polarisations. The film is free-standing and has that mean ε, and the sunlight is AM1.5G. The sphere is far smaller than the wavelength, and a value for a range is a mean over photon energy. The dip is the lowest clear local minimum from 390 to 750 nm, and its place is only rough.", "The lowest plasmon is taken as the first energy at which ε₁ rises through zero with an ε₂ under 2, or under 5 if that zero is sharp. The strongest peak of energy loss can lie far higher. Over 8 eV ε₁ often grazes zero, so the plasmon can be many eV wide, and another zero could have counted. Its energy hasn't been tested against measurement."], "structure": {"cell": {"a": 3.053, "c": 18.059}, "sites": [["Ti", "2a", 0, 0, 0], ["Ti", "4f", "1/3", "2/3", 0.1331], ["Pd", "2b", 0, 0, 0.25], ["C", "4f", "1/3", "2/3", 0.5718]], "relaxed_in": "r²SCAN", "starting_structure": "a calculated one, made by putting other elements into a structure from the Materials Project or the Crystallography Open Database and relaxing it with the learned potential PET-OMat"}, "values": {"unscreened_plasma_energy_of_free_electrons_eV": 3.57, "least_unscreened_plasma_energy_over_polarisations_eV": 3.27, "polarisation_of_plasmon_and_onset": "across c", "lowest_plasmon_eV": 11.39, "interband_onset_eV": null, "reflectance_percent": {"450 nm": 43, "550 nm": 51, "633 nm": 54, "650 nm": 53}, "permittivity_at_633_nm": {"ε1": 2.5, "ε2": 23}, "dip_in_reflectance": {"wavelength_nm": 460, "reflectance_percent": 43}, "interband_ε2": {"0.5 eV": 50, "0.75 eV": 40, "1 eV": 25, "1.25 eV": 21, "1.5 eV": 25, "2 eV": 22, "3 eV": 16, "5 eV": 9.6}, "colour_CIELAB": {"L*": 77, "a*": 2, "b*": 7, "C*": 7}, "sunlight_absorbed_by_an_opaque_piece_percent": 46, "daylight_through_a_10_nm_film_percent": 25, "width_of_hyperbolic_range_eV": 0.0, "absorption_of_a_small_sphere_in_water_um2_per_um3": {"400 to 700 nm": 14, "700 to 1350 nm": 5.6}, "mean_interband_ε2_from_800_to_2500_nm": 30}, "ground_state": {"method": "r²SCAN", "program": "dft", "energy_above_hull_meV_per_atom": 25, "magnetic_order": "none"}, "notes_on_the_results": {"notes": ["The free electrons' plasma energy is 3.57 eV (3.7 across c and 3.3 along c). The plasmon is given for light polarised across c, where the crystal conducts best. That polarisation's ε₁ first rises through zero at 1.05 eV, but with an ε₂ of 23 that is too damped to count as a plasmon. The lowest zero that is sharp, or has little loss, is the plasmon at 11.39 eV.", "For light polarised across c, the ε₂ of the transitions between bands is already over 1 at 0.3 eV, the lowest energy that is looked at, so no onset is given. A clear window, in which it stays under 1 just above the plasmon, is looked for only where the plasmon lies under 5 eV.", "At 633 nm, by axis, ε is −0.18 + 25i across c and 7.8 + 18i along c. Depending on the polarisation, it reflects 58% across c and 47% along c, a contrast of 11 points.", "The absorption of a small sphere of it in water has no strong, clear peak between 0.5 and 5 eV, but rises to 55 μm² per μm³ by 5 eV. The sphere's plasmon needs ε₁ near −3.5 and a small ε₂.", "From 1.96 eV to 2.30 eV, ε₁ is negative for one polarisation and positive for another, and that is the widest of several such stretches. But to count as hyperbolic it has to be larger in size than ε₂ in both, and no such range is 0.05 eV wide. Within that stretch it comes nearest at 2.12 eV, where ε is −2.9 + 19i across c and 6.9 + 19i along c."]}, "run_times": {"this_property": ["r²SCAN single point with independent-particle optics (12 atoms, 588 k-points, 152 bands, k·p interpolation between the k-points): 97 s on 4 vCPUs (AMD EPYC)."]}}